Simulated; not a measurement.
{"formula": "La2B8O15", "space_group": "P2/c", "property": "Bader charges", "method": {"name": "r²SCAN, with Bader's analysis of the density", "program": "our DFT code", "known_error": "In our tests on over 100 crystals, our DFT code's and VASP's mean charges of an element differed by 0.01 e in the median, and by about 0.3 e at most, in perchlorates, where our DFT code's match a calculation with all the electrons."}, "notes": ["Sites are numbered by element in the order of the structure's list, and are given only where an element's atoms differ by 0.05 e or more.", "A Bader charge is not an oxidation state: in a salt it's usually smaller, and in an alloy it also counts how the atoms share the space.", "Our own script averages the atoms' charges, and gives any maximum of the density on a bond between two like atoms of a non-metal or metalloid to those atoms.", "The remaining notes are on the crystal's structure and ground state.", "The gap in r²SCAN is typically 20 to 30% too narrow, by our tests."], "structure": {"cell": {"a": 9.203, "b": 4.221, "c": 12.517, "beta": 116.62}, "sites": [["La", "4g", 0.1444, 0.2339, 0.4475], ["B", "4g", 0.1072, 0.2862, 0.7043], ["B", "4g", 0.2838, 0.2305, 0.2345], ["B", "4g", 0.4048, 0.2823, 0.8733], ["B", "4g", 0.4157, 0.2081, 0.087], ["O", "2e", 0, 0.8467, 0.25], ["O", "4g", 0.0295, 0.2412, 0.5792], ["O", "4g", 0.1418, 0.3788, 0.2355], ["O", "4g", 0.2755, 0.1185, 0.7644], ["O", "4g", 0.2889, 0.2734, 0.123], ["O", "4g", 0.3407, 0.3085, 0.9607], ["O", "4g", 0.4266, 0.3777, 0.3388], ["O", "4g", 0.4454, 0.1277, 0.5916]], "relaxed_in": "r²SCAN", "starting_structure": "a calculated one from the Materials Project"}, "values": {"mean_charges_e": {"La": 2.27, "B": 2.44, "O": -1.6}, "charges_of_unlike_sites_e": {"O1": -1.61, "O2": -1.5, "O3": -1.61, "O4": -1.63, "O5": -1.62, "O6": -1.61, "O7": -1.63, "O8": -1.63}, "mean_basin_volumes_Å3": {"La": 17.5, "B": 1.2, "O": 11.5}}, "ground_state": {"method": "r²SCAN", "program": "our DFT code", "energy_above_hull_meV_per_atom": 10, "magnetic_order": "none"}, "run_times": {"this_property": ["Our DFT code, r²SCAN single point with Bader charges (50 atoms, 96 k-points): 36 s on 16 vCPUs (AMD EPYC)."]}}